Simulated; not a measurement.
{"formula": "LiCaAlF6", "space_group": "P-31c", "property": "band gap under pressure", "method": {"name": "r²SCAN, from cells of slightly less and more volume with the shape and atoms relaxed, at 0 K", "program": "dft", "known_error": "In our tests of r²SCAN on nine mostly stiff crystals without moments, the gap's dE/d ln V was on average 1.0 eV from the measured one and its dE/dP 7 meV per GPa, though a soft crystal's error per GPa can be many times that."}, "notes": ["The remaining notes are on the crystal's structure and ground state.", "The gap of a halide in r²SCAN is typically 25 to 35% too narrow, by our tests."], "values": {"gap_slope_with_pressure_meV_per_GPa": 88.1, "gap_slope_with_log_volume_eV": -6.58, "least_direct_gap_slope_with_log_volume_eV": -6.74, "hydrostatic_bulk_modulus_GPa": 74.7}, "structure": {"cell": {"a": 4.987, "c": 9.653}, "sites": [["Li", "2c", "1/3", "2/3", 0.25], ["Ca", "2b", 0, 0, 0], ["Al", "2d", "2/3", "1/3", 0.25], ["F", "12i", 0.0284, 0.3755, 0.6434]], "relaxed_in": "r²SCAN", "starting_structure": "a measured one from the Crystallography Open Database"}, "ground_state": {"method": "r²SCAN", "program": "dft", "energy_above_hull_meV_per_atom": 0, "band_gap_eV": 8.81, "magnetic_order": "none"}, "notes_on_the_results": {"notes": ["With 2% less and more volume (steps of 0.02 in ln V), and the shape and atoms relaxed, the pressure changes by +1.57 and −1.42 GPa, which is a bulk modulus of 74.7 GPa. Each 1% of volume changes a by 0.33% and c by 0.33%.", "The r²SCAN gap changes by +132 meV when squeezed and by −131 meV when stretched, so dE/d ln V is −6.58 eV and dE/dP is 88.1 meV per GPa.", "The least direct gap changes by +135 meV when squeezed and by −134 meV when stretched, so its dE/d ln V is −6.74 eV and its dE/dP is 90.3 meV per GPa."]}, "run_times": {"this_property": ["r²SCAN relaxation in a fixed cell, 5 runs (18 atoms, 256 k-points): from 6 s (1 step) to 11 s (4 steps) on 16 vCPUs (AMD EPYC), summing to 42 s.", "r²SCAN single point with band energies, 3 runs (18 atoms, 48 k-points, bands at 30 k-points): 11 to 14 s each on 4 vCPUs (AMD EPYC), summing to 37 s.", "Together these used 14 vCPU-minutes."]}}